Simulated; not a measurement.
{"formula": "Rb2AgBrCl3", "space_group": "Amm2", "property": "relaxed structure and formation energy", "method": {"name": "r²SCAN+rVV10", "program": "dft"}, "notes": ["A learned potential took the relaxation's first steps, and DFT finished it. No distortion of lower symmetry was looked for, except any that an order of spins or orbitals brings, so the crystal may be unstable against one.", "The hull is built from a list of measured and predicted phases of these elements, in the same method. Most of those were relaxed by a learned potential and then loosely by DFT, which in a few left the potential's cell as it was.", "In our tests the cohesive energies of 22 transition metals missed by 0.4 eV per atom on average, and a compound carries its elements' errors in proportion.", "A label such as Cl1 counts that element's sites, in the structure's order.", "The formation energy is relative to bcc Rb, fcc Ag, solid Br₂ and Cl₂ molecules.", "Our list of phases has no other structure of this formula, so none was compared.", "Its gap is called direct or indirect in the zone of the magnetic cell, which is twice as large as the crystal's primitive cell and folds its bands.", "Without a U, the gap in r²SCAN+rVV10 of a compound with moments on an open d shell can be several times too narrow.", "r²SCAN+rVV10 can choose the wrong magnetic order, or give one to a crystal that really has none."], "structure": {"cell": {"a": 4.204, "b": 10.802, "c": 10.275}, "sites": [["Rb", "4d", 0, 0.2394, 0], ["Ag", "2b", 0.5, 0, 0.2535], ["Br", "2b", 0.5, 0, 0.5029], ["Cl", "2b", 0.5, 0, 0.0138], ["Cl", "4e", 0.5, 0.2258, 0.2521]], "relaxed_in": "r²SCAN+rVV10", "before_relaxation": {"source": "a calculated one from the Open Quantum Materials Database", "space_group": "Amm2", "cell": {"a": 4.407, "b": 10.78, "c": 10.31}, "sites": [["Rb", "4d", 0, 0.2392, 0], ["Ag", "2b", 0.5, 0, 0.2531], ["Br", "2b", 0.5, 0, 0.5043], ["Cl", "2b", 0.5, 0, 0.012], ["Cl", "4e", 0.5, 0.2291, 0.252]]}}, "values": {"formation_energy_eV_per_atom": -1.502, "energy_above_hull_meV_per_atom": 52, "cohesive_energy_eV_per_atom": 2.97, "band_gap_eV": 0.61, "gap_is_direct": false, "least_direct_gap_eV": 0.67, "density_g_per_cm3": 3.31, "volume_Å3_per_atom": 33.33, "magnetic_order": "antiferromagnetic", "kind_of_order_is_decided_in_this_method": true, "net_moment_μB_per_formula_unit": 0.0, "dimensions_of_bonding": 3, "is_polar": true, "nearest_neighbours_Å": {"Ag–Cl": 2.44, "Ag–Br": 2.56, "Rb–Cl": 3.32}, "neighbours": {"Rb": "6 Cl (2 at 3.32 and 4 at 3.34 Å) and 2 Br at 3.51 Å [RbCl₆Br₂ cube]", "Ag": "3 Cl (2 at 2.44 and 1 at 2.46 Å) and 1 Br at 2.56 Å [AgCl₃Br square]", "Br": "1 Ag at 2.56 Å and 4 Rb at 3.51 Å", "Cl1": "1 Ag at 2.46 Å and 4 Rb at 3.34 Å", "Cl2": "1 Ag at 2.44 Å and 4 Rb (2 at 3.32 and 2 at 3.34 Å)"}, "lowest_mixture_of_other_formulas": [{"formula": "Rb3Ag2Br2Cl5", "space_group": "I4/mmm", "share_of_atoms": 0.857, "formation_energy_eV_per_atom": -1.433, "structure_is_from": "Alexandria"}, {"formula": "RbCl", "space_group": "Pm-3m", "share_of_atoms": 0.143, "formation_energy_eV_per_atom": -2.282, "structure_is_from": "the Materials Project"}], "energy_above_that_mixture_meV_per_atom": 52}, "notes_on_the_results": {"notes": ["The RbCl in the mixture lies 5 meV per atom below its usual form, which is in space group Fm-3m (COD 9009736)."], "on_the_method": {"known_error": "On compounds with a large volume per atom in our tests, it missed measured formation enthalpies by 0.06 eV per atom and volumes by 1.7% on average. Its competing phases and elements may have used any of our builds. Put on one zero, their energies agreed within 0.13 meV per atom in nine of ten, but about one magnetic run in fifty ended in another state."}}, "run_times": {"relaxation_and_ground_state": ["The learned potential PET-MAD, first guess at the structure, which DFT may not use (7 atoms): 11 s on 4 vCPUs (AMD EPYC).", "r²SCAN+rVV10 single point, 4 runs (7 atoms): from 20 s (120 k-points, light settings) to 38 s (128 k-points, spin-polarised, light settings) on 4 vCPUs (Intel Xeon), summing to 1.9 min.", "r²SCAN+rVV10 single point, 7 runs (spin-polarised): from 11 s (14 atoms, 4×4×4 k-mesh, light settings) to 19 s (14 atoms, 64 k-points, light settings) on 16 vCPUs (Intel Xeon), summing to 1.7 min.", "r²SCAN+rVV10 relaxation (7 atoms, 168 k-points, spin-polarised, 5 steps): 22 s on 16 vCPUs (Intel Xeon).", "r²SCAN+rVV10 single point with band energies, 2 runs (14 atoms, 96 k-points, spin-polarised): 47 s (bands at 10 k-points) and 60 s (bands at 53 k-points) on 16 vCPUs (Intel Xeon).", "Together these used 71 vCPU-minutes."]}}